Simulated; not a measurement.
{"formula": "ZnP2", "space_group": "P4_32_12", "property": "dielectric response", "method": {"name": "r²SCAN perturbation theory, at 0 K", "program": "dft", "known_error": "In our tests against measurements, in r²SCAN, electronic permittivities of main-group and closed-shell compounds were typically 4% too high (65 crystals), and static ones under 20 were 4% off (85, mostly measured at room temperature)."}, "notes": ["The indices and the reflectance, at normal incidence, hold well below the gap and above the vibrations, and the polarisability is by Clausius and Mossotti's relation. A single permittivity is a mean over directions, and the single index and the reflectance follow from the mean electronic permittivity. The principal indices are listed lowest first, and the birefringence is their spread.", "Tensors have x along a and y in the plane of a and b, and a Born tensor is that of the atom at its site's listed position, with a row for each direction of the field. An element's sites are numbered in the structure's order.", "The listed frequencies are harmonic, at Γ and transverse, with each degenerate set given once. Stability away from Γ wasn't calculated.", "The static permittivity is for a cell that keeps its shape, so it leaves out any part from a piezoelectric strain.", "The remaining notes are on the crystal's structure and ground state.", "The gap in r²SCAN is typically 20 to 30% too narrow, by our tests."], "values": {"static_permittivity": 9.94, "electronic_permittivity": 9.04, "ionic_permittivity": 0.9, "refractive_index": 3.01, "principal_refractive_indices": [2.928, 3.044, 3.044], "birefringence": 0.116, "reflectance_below_the_gap": 0.251, "electronic_polarisability_Å3_per_formula_unit": 10.2, "static_permittivity_tensor": [[10.2, 0, 0], [0, 10.2, 0], [0, 0, 9.49]], "electronic_permittivity_tensor": [[9.27, 0, 0], [0, 9.27, 0], [0, 0, 8.57]], "born_charges_e": [{"site": "Zn", "mean": 1.4, "tensor": [[1.16, -0.14, 0.08], [-0.01, 1.55, -0.17], [0.33, -0.21, 1.49]]}, {"site": "P1", "mean": -0.78, "tensor": [[-0.9, 0.23, 0.04], [-0.02, -0.62, -0.32], [-0.28, -0.39, -0.82]]}, {"site": "P2", "mean": -0.62, "tensor": [[-0.63, -0.59, -0.23], [-0.49, -0.56, -0.21], [0.09, 0.02, -0.68]]}], "infrared_active_frequencies_cm-1": [61, 89, 103, 116, 129, 130, 133, 158, 231, 237, 249, 250, 283, 326, 338, 339, 343, 343, 362, 422, 452, 453, 466, 475, 481], "permittivity_that_each_adds": [0.0, 0.0, 0.02, 0.01, 0.0, 0.01, 0.0, 0.03, 0.3, 0.02, 0.05, 0.21, 0.1, 0.0, 0.0, 0.04, 0.03, 0.02, 0.06, 0.0, 0.0, 0.0, 0.0, 0.0, 0.0], "other_optical_frequencies_cm-1": [60, 61, 61, 112, 115, 127, 130, 135, 137, 174, 185, 207, 236, 279, 287, 325, 331, 335, 338, 360, 363, 421, 423, 452, 464, 467, 469], "highest_polar_longitudinal_frequency_cm-1": 481}, "measured": ["Measured: refractive index 3.115 (single crystal, at 632.8 nm, along c, 293 K).", "Measured: refractive index 3.28 (single crystal, at 632.8 nm, in the basal plane, 293 K).", "Measured on ZnP2 (P21/c): static permittivity 10.1 (along b).", "Measured on ZnP2 (P21/c): static permittivity 9.1 (along a)."], "structure": {"cell": {"a": 5.059, "c": 18.43}, "sites": [["Zn", "8b", 0.1373, 0.3456, 0.1991], ["P", "8b", 0.0087, 0.0178, 0.374], ["P", "8b", 0.1808, 0.6967, 0.441]], "relaxed_in": "r²SCAN", "starting_structure": "a measured one from the Crystallography Open Database"}, "ground_state": {"method": "r²SCAN", "program": "dft", "energy_above_hull_meV_per_atom": 0, "magnetic_order": "none"}, "notes_on_the_results": {"notes": ["Of the 0.90 that the ions add to the mean permittivity, 0.30 comes from the vibration at 231 cm⁻¹ (kinetic energy 51% Zn and 49% P), 0.21 from that at 250 cm⁻¹ (51% P and 49% Zn) and 0.10 from that at 283 cm⁻¹ (80% P and 20% Zn). The polar vibrations' mean frequency, weighted by what each adds and taken over inverse squares, is 252 cm⁻¹. That leaves out those under 158 cm⁻¹, which together add only 0.04.", "The lowest optical vibration's kinetic energy is 53% Zn and 47% P, and the highest one's 100% P."]}, "run_times": {"this_property": ["r²SCAN DFPT Γ-point phonons, permittivity and Born charges with their ground state (24 atoms, 32 k-points, 400-point k-mesh for the field's response in a reduced basis): 9.2 min on 16 vCPUs (Intel Xeon)."]}}